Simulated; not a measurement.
{"formula": "C16H16N2O2Pd", "space_group": "P2_1/c", "property": "effective masses", "method": {"name": "r²SCAN+rVV10 without spin–orbit coupling or phonons, as the bare bands' conductivity masses, averaged over each edge's carriers at 300 K", "program": "The DFT code and BoltzTraP2 26.3.1"}, "notes": ["A carrier's mass is the harmonic mean over directions.", "The distance to the next band is the least at one k-point, among the states within 0.1 eV of the edge.", "Values are capped at 50 mₑ. A heavier mass is only rough, and the interpolation's noise can make it far too light.", "Coordinates of k are in the reciprocal axes of the conventional cell.", "The remaining notes are on the crystal's structure and ground state.", "In a crystal of molecules, the gap in r²SCAN+rVV10 was typically 35 to 45% narrower than by G₀W₀ in our tests."], "structure": {"cell": {"a": 10.07, "b": 5.77, "c": 13.227, "beta": 120.8}, "sites": [["N", "4e", 0.1205, 0.1928, 0.9432], ["H", "4e", 0.1096, 0.1555, 0.6895], ["H", "4e", 0.1158, 0.6978, 0.8144], ["H", "4e", 0.2947, 0.5481, 0.511], ["H", "4e", 0.3514, 0.1699, 0.7175], ["H", "4e", 0.3714, 0.5575, 0.8581], ["H", "4e", 0.4438, 0.5995, 0.2775], ["H", "4e", 0.3954, 0.5229, 0.1336], ["H", "4e", 0.4636, 0.1687, 0.9573], ["Pd", "2a", 0, 0, 0], ["C", "4e", 0.0656, 0.101, 0.386], ["C", "4e", 0.0844, 0.5154, 0.1501], ["C", "4e", 0.16, 0.533, 0.858], ["C", "4e", 0.2024, 0.6276, 0.1471], ["C", "4e", 0.2598, 0.1169, 0.966], ["C", "4e", 0.3021, 0.0451, 0.3826], ["C", "4e", 0.3534, 0.2397, 0.9375], ["C", "4e", 0.3571, 0.5115, 0.1973], ["O", "4e", 0.1968, 0.6683, 0.6046]], "relaxed_in": "r²SCAN+rVV10", "starting_structure": "a measured one from the Crystallography Open Database"}, "values": {"electron_mass_mₑ": 5.2, "electron_masses_by_direction_mₑ": {"along b": 3.5, "at 8° from [10−1]": 4.9, "at 10° from [101]": 11}, "electron_density_of_states_mass_mₑ": 5.3, "effective_density_of_conduction_states_at_300_K_per_cm3": 3.1e+20, "conduction_bottom_at": "Γ", "distance_to_the_next_conduction_band_eV": 0.0, "hole_mass_mₑ": 4.0, "hole_masses_by_direction_mₑ": {"along b": 1.4, "at 4° from c": 32, "at 4° from the normal to the bc plane": "over 50"}, "hole_density_of_states_mass_mₑ": 9.0, "effective_density_of_valence_states_at_300_K_per_cm3": 6.8e+20, "valence_top_at": "near k = (0.45, 0.46, 0.06)", "distance_to_the_next_valence_band_eV": 0.0}, "ground_state": {"method": "r²SCAN+rVV10", "program": "dft", "energy_above_hull_meV_per_atom": 189, "magnetic_order": "none"}, "notes_on_the_results": {"notes": ["Holes, whose edge lies at a point near k = (0.45, 0.46, 0.06): 1.40 mₑ along b, 31.5 at 4° from c and 220 at 4° from the normal to the bc plane, with a harmonic mean of 4.00. Their density-of-states mass, with all bands and valleys, is 9.04 mₑ. At the edge's own wavevector, the next band lies 0.03 eV lower. Among the states within 0.1 eV of the edge, that vertical distance falls to zero.", "The remaining notes are on the crystal's structure and ground state.", "Its volume ends 8% smaller than in the measured structure from which it began. The calculation leaves out thermal and zero-point expansion."], "on_the_method": {"known_error": "We have no test on crystals of molecules or on bands as narrow as its electrons' and holes', whose masses depend strongly on the functional, and whose real carriers often hop as small polarons."}}, "run_times": {"this_property": ["r²SCAN+rVV10 single point with band energies, 7 runs (74 atoms, 18 k-points): from 12 s (bands at 2 k-points) to 3.8 min (bands at 202 k-points) on 16 vCPUs (Intel Xeon), summing to 10 min.", "BoltzTraP2, band interpolation and Boltzmann transport (74 atoms, 10 bands, 454 irreducible k-points): 10 s on 4 vCPUs (AMD EPYC).", "Together these used 2.8 vCPU-hours."]}}